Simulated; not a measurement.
{"formula": "WMo", "space_group": "Pm-3m", "property": "orbital make-up of the electronic states", "method": {"name": "r²SCAN, with Löwdin's projections of the states", "program": "our DFT code", "known_error": "In our tests on 61 crystals, our DFT code and VASP agreed within 0.05 eV on a centre and 1 point on a share nine times in ten, but another choice of orbitals often changes a share by 10 to 60% of itself, and typically moves a centre by 0.1 eV, or by 0.3 for an early metal's d and 0.7 for a metal's p."}, "notes": ["Our DFT code projects the states on free atoms' orbitals, made orthogonal by Löwdin's method, and our own script averages over energy, so counts and shares are approximate.", "A shell's centre is the mean energy of the middle 80% of its filled states, over all its element's atoms, and its marks are the means around their 10% and 90% points. Its count includes its share of the bonds, so a formally empty shell has one too.", "Energies are from the Fermi level, and states are counted down to −17 eV. A shell may have gaps between its marks, so its centre is a mean and needn't be a level. Weight in a distant band can pull a mark far out, and the centre too.", "Densities of states are of both spins, and are converged to about 5%, except beside narrow peaks and in dips. Those at the Fermi level are averaged over about 0.1 eV, so beside a steep edge they take in its tail.", "The rest of the states lies in shells that aren't named, such as most elements' outer s, or in no orbital, as between the atoms. Most metals' empty p shells aren't projected on, so their neighbours' counts and shares take in part of that weight.", "These states are calculated without spin–orbit coupling, which would split W 5d."], "values": {"filled_shells": {"W 5d": {"electrons_per_atom": 4.8, "centre_eV": -3.09, "lower_mark_eV": -5.1, "upper_mark_eV": -1.3}, "Mo 4d": {"electrons_per_atom": 5.2, "centre_eV": -3.05, "lower_mark_eV": -5.2, "upper_mark_eV": -1.1}}, "states_at_the_fermi_level_per_eV_per_atom": 0.45, "mean_states_per_eV_per_atom_in_ranges_from_the_fermi_level": {"−1.5 to 0 eV": 0.52, "−0.3 to 0 eV": 0.47, "0 to 0.3 eV": 0.4, "0 to 1.5 eV": 0.74}, "shares_at_the_fermi_level_percent": {"Mo 4d": 55, "W 5d": 31, "the rest": 14}, "states_at_the_fermi_level_per_eV_per_atom_of_its_element": {"W 5d": 0.28, "Mo 4d": 0.5}}, "structure": {"cell": {"a": 3.159}, "sites": [["W", "1a", 0, 0, 0], ["Mo", "1b", 0.5, 0.5, 0.5]], "relaxed_in": "r²SCAN", "starting_structure": "a calculated one from the Open Quantum Materials Database"}, "ground_state": {"method": "r²SCAN", "program": "our DFT code", "energy_above_hull_meV_per_atom": 0, "magnetic_order": "none"}, "notes_on_the_results": {"notes": ["Within 1.5 eV of the Fermi level the density of states, per eV and atom and averaged over about 0.1 eV, is highest (1.14) at the lower end of that range. Within 1.5 eV of the Fermi level it is lowest (0.38) at +0.15 eV."]}, "run_times": {"this_property": ["Our DFT code, r²SCAN single point with density of states (2 atoms, 11×11×11 k-mesh, 21×21×21 k-mesh for the density of states): 4 s on 4 vCPUs (AMD EPYC)."]}}